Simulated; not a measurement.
{"formula": "Mg3Cu2Al7", "space_group": "R-3m", "property": "relaxed structure and formation energy", "method": {"name": "r²SCAN", "program": "dft", "known_error": "On alloys and other crystals with few anions or none in our tests, it missed measured formation enthalpies by 0.05 eV per atom and volumes by 1.5% on average. Its competing phases and elements may have used any of our builds. Put on one zero, their energies agreed within 0.13 meV per atom in nine of ten, but about one magnetic run in fifty ended in another state."}, "notes": ["A learned potential took the relaxation's first steps, and DFT finished it. No distortion of lower symmetry was looked for, except any that an order of spins or orbitals brings, so the crystal may be unstable against one.", "The hull is built from a list of measured and predicted phases of these elements, in the same method. Most of those were relaxed by a learned potential and then loosely by DFT, which in a few left the potential's cell as it was.", "In our tests the cohesive energies of 22 transition metals missed by 0.4 eV per atom on average, and a compound carries its elements' errors in proportion.", "The states at the Fermi level are averaged over about 0.1 eV.", "A label such as Mg1 counts that element's sites, in the structure's order.", "The formation energy is relative to hcp Mg, fcc Cu and fcc Al.", "Our list of phases has no other structure of this formula, so none was compared."], "structure": {"cell": {"a": 5.385, "c": 24.589}, "sites": [["Mg", "3a", 0, 0, 0], ["Mg", "6c", 0, 0, 0.1431], ["Cu", "6c", 0, 0, 0.334], ["Al", "3b", 0, 0, 0.5], ["Al", "18h", 0.1647, 0.8353, 0.2541]], "relaxed_in": "r²SCAN", "before_relaxation": {"source": "a guess, made by putting other elements into another crystal's structure, and relaxing or resizing it with learned potentials", "space_group": "R-3m", "cell": {"a": 5.364, "c": 24.697}, "sites": [["Mg", "3a", 0, 0, 0], ["Mg", "6c", 0, 0, 0.1427], ["Cu", "6c", 0, 0, 0.3342], ["Al", "3b", 0, 0, 0.5], ["Al", "18h", 0.1649, 0.8351, 0.2538]]}}, "values": {"formation_energy_eV_per_atom": -0.05, "energy_above_hull_meV_per_atom": 81, "cohesive_energy_eV_per_atom": 3.22, "band_gap_eV": 0.0, "states_at_fermi_level_per_eV_per_atom": 0.28, "unenhanced_sommerfeld_coefficient_mJ_per_K2_per_mol_of_atoms": 0.66, "density_g_per_cm3": 3.14, "volume_Å3_per_atom": 17.15, "magnetic_order": "none", "dimensions_of_bonding": 3, "is_polar": false, "nearest_neighbours_Å": {"Cu–Al": 2.49, "Al–Al": 2.66, "Mg–Cu": 3.11, "Mg–Al": 3.12}, "neighbours": {"Mg1": "6 Cu at 3.11 Å, 12 Al at 3.32 Å and 2 Mg at 3.52 Å", "Mg2": "12 Al (6 at 3.12, 3 at 3.13 and 3 at 3.16 Å) and 4 Mg (3 at 3.32 and 1 at 3.52 Å)", "Cu": "6 Al at 2.49 Å, 3 Mg at 3.11 Å and 3 Cu at 3.11 Å", "Al1": "6 Al at 2.66 Å and 6 Mg at 3.16 Å [icosahedron]", "Al2": "2 Cu at 2.49 Å, 5 Al (3 at 2.66 and 2 at 2.72 Å) and 5 Mg (2 at 3.12, 1 at 3.13 and 2 at 3.32 Å) [icosahedron]"}, "lowest_mixture_of_other_formulas": [{"formula": "MgCuAl2", "space_group": "Cmcm", "share_of_atoms": 0.667, "formation_energy_eV_per_atom": -0.192, "structure_is_from": "the Materials Project"}, {"formula": "MgAl2", "space_group": "P6_3/mmc", "share_of_atoms": 0.25, "formation_energy_eV_per_atom": -0.012, "structure_is_from": "the Materials Project"}, {"formula": "Al", "share_of_atoms": 0.083}], "energy_above_that_mixture_meV_per_atom": 81}, "notes_on_the_results": {"notes": ["The relaxed crystal is itself among the listed phases, one built by analogy with a form of Ca₃Cu₂Al₇.", "No moments survive from a start with parallel spins."]}, "run_times": {"relaxation_and_ground_state": ["The learned potential PET-MAD, first guess at the structure, which DFT may not use (12 atoms): 13 s on 4 vCPUs (Intel Xeon).", "r²SCAN single point, 3 runs (12 atoms): from 7 s (196 k-points, light settings) to 13 s (196 k-points, spin-polarised, light settings) on 4 vCPUs (Intel Xeon), summing to 33 s.", "r²SCAN relaxation, 2 runs (12 atoms): 4 s (196 k-points, 5 steps) and 9 s (500 k-points, 4 steps) on 16 vCPUs.", "r²SCAN single point with band energies (12 atoms, 256 k-points, bands at 150 k-points): 7 s on 16 vCPUs (Intel Xeon).", "Together these used 8.4 vCPU-minutes."]}}